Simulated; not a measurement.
{"series": "Core levels of the products of the adsorption of the chlorosilanes on bare Si(100), with buckled dimers (p(2×2))", "what_changes": "the number of Cl", "about": "These values are gathered from the members' own records, and the series may have further members that aren't given here. A pair of members is compared in the methods that have both. The methods disagree on it if two put it in opposite orders, each by more than any stated margin, and it's otherwise too close to tell if one is within that margin. Signs are counted likewise. A percentage is null where the mean size is within the margin. Agreement between methods doesn't show that they're right.", "quantities": [{"quantity": "Si 2p3/2 binding energy from the clean face's vacuum level, in eV", "methods_and_checks": ["Plane-wave PAW DFT in VASP 6.6.1, as the difference of total energies with and without a core hole, corrected on a surface for the hole's periodic images. Each functional takes the same structure, which r²SCAN+rVV10 in our DFT code relaxed, mostly from a learned potential's proposal. Each element's binding energies are tied to one measured line, so the functionals' agreement on their size shows little, and it's their changes between members that test them. The runs have a frozen core, and on our test molecules r²SCAN's 2p shifts of Al, Si, P and S were on average 6 to 7% larger than all-electron PySCF's, by up to 0.6 eV, and some metals' were off by as large a share or more. A small shift whose initial- and final-state parts nearly cancel can be off by a larger one. A member with unlike atoms of an element gives the sort that its note names. Unless the quantity names an element, that atom can be of another element from one member to the next, as the one that binds comes first. Outside metals each face has its own zero, its vacuum level, so a change of binding energy between faces includes that of their potentials, and spectra wouldn't show it as it stands. Members can differ in their site and coverage, and their own records have the known errors."], "members": [{"member": "SiH4", "note": "2p3/2 of Si in SiH3, bonded to 3 H, and to Si of the surface; its own record has a doubt; its sort is unchecked against measurements", "r²SCAN": 105.26, "HSE06": 105.29, "PBEsol": 105.2}, {"member": "SiH3Cl", "note": "2p3/2 of Si in SiH3, bonded to 3 H, and to Si of the surface; its sort is unchecked against measurements", "r²SCAN": 105.16, "HSE06": 105.17, "PBEsol": 105.11}, {"member": "SiH2Cl2", "note": "2p3/2 of Si in ClH2Si, bonded to 2 H and Cl, and to Si of the surface; its sort is unchecked against measurements", "r²SCAN": 106.03, "HSE06": 106.06, "PBEsol": 105.91}, {"member": "SiHCl3", "note": "2p3/2 of Si in Cl2HSi, bonded to H and 2 Cl, and to Si of the surface; its sort is unchecked against measurements", "r²SCAN": 106.77, "HSE06": 106.82, "PBEsol": 106.61}, {"member": "SiCl4", "note": "2p3/2 of Si in Cl3Si, bonded to 3 Cl, and to Si of the surface; its sort is unchecked against measurements", "r²SCAN": 107.37, "HSE06": 107.45, "PBEsol": 107.17}], "agreement": {"margin": 0.1, "all methods": {"on_each_member's_sign": {"agree": 5, "disagree": 0}, "on_each_pair's_order": {"agree": 9, "disagree": 0, "too_close_to_tell": 1}}, "HSE06 against r²SCAN": {"on_each_member's_sign": {"agree": 5, "disagree": 0}, "on_each_pair's_order": {"agree": 9, "disagree": 0, "too_close_to_tell": 1}, "mean_difference": 0.04, "mean_absolute_difference_as_percent_of_the_mean_size": 0.0, "mean_absolute_difference_in_changes_between_members_as_percent_of_their_mean_size": 2.7}, "PBEsol against r²SCAN": {"on_each_member's_sign": {"agree": 5, "disagree": 0}, "on_each_pair's_order": {"agree": 9, "disagree": 0, "too_close_to_tell": 1}, "mean_difference": -0.118, "mean_absolute_difference_as_percent_of_the_mean_size": 0.1, "mean_absolute_difference_in_changes_between_members_as_percent_of_their_mean_size": 6.7}}}, {"quantity": "shift of the named atom's line from the free molecule's, in eV", "methods_and_checks": ["Plane-wave PAW DFT in VASP 6.6.1, as the difference of total energies with and without a core hole, corrected on a surface for the hole's periodic images. Each functional takes the same structure, which r²SCAN+rVV10 in our DFT code relaxed, mostly from a learned potential's proposal. Each element's binding energies are tied to one measured line, so the functionals' agreement on their size shows little, and it's their changes between members that test them. The runs have a frozen core, and on our test molecules r²SCAN's 2p shifts of Al, Si, P and S were on average 6 to 7% larger than all-electron PySCF's, by up to 0.6 eV, and some metals' were off by as large a share or more. A small shift whose initial- and final-state parts nearly cancel can be off by a larger one. A member with unlike atoms of an element gives the sort that its note names. Unless the quantity names an element, that atom can be of another element from one member to the next, as the one that binds comes first. Outside metals each face has its own zero, its vacuum level, so a change of binding energy between faces includes that of their potentials, and spectra wouldn't show it as it stands. Members can differ in their site and coverage, and their own records have the known errors."], "members": [{"member": "SiH4", "note": "2p3/2 of Si in SiH3, bonded to 3 H, and to Si of the surface; counted from free SiH4's Si bonded to 4 H; its own record has a doubt; its sort is unchecked against measurements", "r²SCAN": -1.84, "HSE06": -1.81, "PBEsol": -1.9}, {"member": "SiH3Cl", "note": "2p3/2 of Si in SiH3, bonded to 3 H, and to Si of the surface; counted from free SiH3Cl's Si bonded to 3 H and Cl; its sort is unchecked against measurements", "r²SCAN": -2.89, "HSE06": -2.89, "PBEsol": -2.89}, {"member": "SiH2Cl2", "note": "2p3/2 of Si in ClH2Si, bonded to 2 H and Cl, and to Si of the surface; counted from free SiH2Cl2's Si bonded to 2 H and 2 Cl; its sort is unchecked against measurements", "r²SCAN": -2.82, "HSE06": -2.83, "PBEsol": -2.82}, {"member": "SiHCl3", "note": "2p3/2 of Si in Cl2HSi, bonded to H and 2 Cl, and to Si of the surface; counted from free SiHCl3's Si bonded to H and 3 Cl; its sort is unchecked against measurements", "r²SCAN": -2.78, "HSE06": -2.79, "PBEsol": -2.77}, {"member": "SiCl4", "note": "2p3/2 of Si in Cl3Si, bonded to 3 Cl, and to Si of the surface; counted from free SiCl4's Si bonded to 4 Cl; its sort is unchecked against measurements", "r²SCAN": -2.83, "HSE06": -2.83, "PBEsol": -2.82}], "agreement": {"margin": 0.1, "all methods": {"on_each_member's_sign": {"agree": 5, "disagree": 0}, "on_each_pair's_order": {"agree": 4, "disagree": 0, "too_close_to_tell": 6}}, "HSE06 against r²SCAN": {"on_each_member's_sign": {"agree": 5, "disagree": 0}, "on_each_pair's_order": {"agree": 4, "disagree": 0, "too_close_to_tell": 6}, "mean_difference": 0.002, "mean_absolute_difference_as_percent_of_the_mean_size": 0.4, "mean_absolute_difference_in_changes_between_members_as_percent_of_their_mean_size": 4.2}, "PBEsol against r²SCAN": {"on_each_member's_sign": {"agree": 5, "disagree": 0}, "on_each_pair's_order": {"agree": 5, "disagree": 0, "too_close_to_tell": 5}, "mean_difference": -0.008, "mean_absolute_difference_as_percent_of_the_mean_size": 0.6, "mean_absolute_difference_in_changes_between_members_as_percent_of_their_mean_size": 7.0}}}, {"quantity": "shift from the substrate's own line, of a surface atom that the species has changed, in eV", "methods_and_checks": ["Plane-wave PAW DFT in VASP 6.6.1, as the difference of total energies with and without a core hole, corrected on a surface for the hole's periodic images. Each functional takes the same structure, which r²SCAN+rVV10 in our DFT code relaxed, mostly from a learned potential's proposal. Each element's binding energies are tied to one measured line, so the functionals' agreement on their size shows little, and it's their changes between members that test them. The runs have a frozen core, and on our test molecules r²SCAN's 2p shifts of Al, Si, P and S were on average 6 to 7% larger than all-electron PySCF's, by up to 0.6 eV, and some metals' were off by as large a share or more. A small shift whose initial- and final-state parts nearly cancel can be off by a larger one. A member with unlike atoms of an element gives the sort that its note names. Unless the quantity names an element, that atom can be of another element from one member to the next, as the one that binds comes first. Outside metals each face has its own zero, its vacuum level, so a change of binding energy between faces includes that of their potentials, and spectra wouldn't show it as it stands. Members can differ in their site and coverage, and their own records have the known errors."], "members": [{"member": "SiH4", "note": "2p3/2 of surface Si bonded to 3 Si, and to Si of the species; its own record has a doubt; its sort is unchecked against measurements", "r²SCAN": 0.19, "HSE06": 0.23, "PBEsol": 0.17}, {"member": "SiH3Cl", "note": "2p3/2 of surface Si bonded to 3 Si, and to Cl of the species; its sort is unchecked against measurements", "r²SCAN": 0.82, "HSE06": 0.83, "PBEsol": 0.74}, {"member": "SiH2Cl2", "note": "2p3/2 of surface Si bonded to 3 Si, and to Cl of the species; its sort is unchecked against measurements", "r²SCAN": 0.86, "HSE06": 0.87, "PBEsol": 0.78}, {"member": "SiHCl3", "note": "2p3/2 of surface Si bonded to 3 Si, and to Cl of the species; its sort is unchecked against measurements", "r²SCAN": 0.87, "HSE06": 0.88, "PBEsol": 0.79}, {"member": "SiCl4", "note": "2p3/2 of surface Si bonded to 3 Si, and to Cl of the species; its sort is unchecked against measurements", "r²SCAN": 0.87, "HSE06": 0.88, "PBEsol": 0.78}], "agreement": {"margin": 0.1, "all methods": {"on_each_member's_sign": {"agree": 5, "disagree": 0}, "on_each_pair's_order": {"agree": 4, "disagree": 0, "too_close_to_tell": 6}}, "HSE06 against r²SCAN": {"on_each_member's_sign": {"agree": 5, "disagree": 0}, "on_each_pair's_order": {"agree": 4, "disagree": 0, "too_close_to_tell": 6}, "mean_difference": 0.016, "mean_absolute_difference_as_percent_of_the_mean_size": 2.2, "mean_absolute_difference_in_changes_between_members_as_percent_of_their_mean_size": 4.3}, "PBEsol against r²SCAN": {"on_each_member's_sign": {"agree": 5, "disagree": 0}, "on_each_pair's_order": {"agree": 4, "disagree": 0, "too_close_to_tell": 6}, "mean_difference": -0.07, "mean_absolute_difference_as_percent_of_the_mean_size": 9.7, "mean_absolute_difference_in_changes_between_members_as_percent_of_their_mean_size": 9.9}}}, {"quantity": "Cl 2p3/2 binding energy from the clean face's vacuum level, in eV", "methods_and_checks": ["Plane-wave PAW DFT in VASP 6.6.1, as the difference of total energies with and without a core hole, corrected on a surface for the hole's periodic images. Each functional takes the same structure, which r²SCAN+rVV10 in our DFT code relaxed, mostly from a learned potential's proposal. Each element's binding energies are tied to one measured line, so the functionals' agreement on their size shows little, and it's their changes between members that test them. The runs have a frozen core, and on our test molecules r²SCAN's 2p shifts of Al, Si, P and S were on average 6 to 7% larger than all-electron PySCF's, by up to 0.6 eV, and some metals' were off by as large a share or more. A small shift whose initial- and final-state parts nearly cancel can be off by a larger one. A member with unlike atoms of an element gives the sort that its note names. Unless the quantity names an element, that atom can be of another element from one member to the next, as the one that binds comes first. Outside metals each face has its own zero, its vacuum level, so a change of binding energy between faces includes that of their potentials, and spectra wouldn't show it as it stands. Members can differ in their site and coverage, and their own records have the known errors."], "members": [{"member": "SiH3Cl", "note": "2p3/2 of Cl, bonded to Si of the surface; its sort is unchecked against measurements", "r²SCAN": 204.02, "HSE06": 203.96, "PBEsol": 203.96}, {"member": "SiH2Cl2", "note": "2p3/2 of Cl, bonded to Si of the surface; its sort is unchecked against measurements", "r²SCAN": 204.06, "HSE06": 204.0, "PBEsol": 203.99}, {"member": "SiHCl3", "note": "2p3/2 of Cl, bonded to Si of the surface; its sort is unchecked against measurements", "r²SCAN": 204.06, "HSE06": 204.0, "PBEsol": 203.99}, {"member": "SiCl4", "note": "2p3/2 of Cl, bonded to Si of the surface; its sort is unchecked against measurements", "r²SCAN": 203.99, "HSE06": 203.93, "PBEsol": 203.93}], "agreement": {"margin": 0.1, "all methods": {"on_each_member's_sign": {"agree": 4, "disagree": 0}, "on_each_pair's_order": {"agree": 0, "disagree": 0, "too_close_to_tell": 6}}, "HSE06 against r²SCAN": {"on_each_member's_sign": {"agree": 4, "disagree": 0}, "on_each_pair's_order": {"agree": 0, "disagree": 0, "too_close_to_tell": 6}, "mean_difference": -0.06, "mean_absolute_difference_as_percent_of_the_mean_size": 0.0, "mean_absolute_difference_in_changes_between_members_as_percent_of_their_mean_size": null}, "PBEsol against r²SCAN": {"on_each_member's_sign": {"agree": 4, "disagree": 0}, "on_each_pair's_order": {"agree": 0, "disagree": 0, "too_close_to_tell": 6}, "mean_difference": -0.065, "mean_absolute_difference_as_percent_of_the_mean_size": 0.0, "mean_absolute_difference_in_changes_between_members_as_percent_of_their_mean_size": null}}}]}